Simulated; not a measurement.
{"formula": "Mo2TeSe3", "space_group": "Pm", "property": "Bader charges", "method": {"name": "r²SCAN+rVV10, with Bader's analysis of the density", "program": "our DFT code", "known_error": "In our tests on over 100 crystals, our DFT code's and VASP's mean charges of an element differed by 0.01 e in the median, and by about 0.3 e at most, in perchlorates, where our DFT code's match a calculation with all the electrons."}, "notes": ["Sites are numbered by element in the order of the structure's list, and are given only where an element's atoms differ by 0.05 e or more.", "A Bader charge is not an oxidation state: in a salt it's usually smaller, and in an alloy it also counts how the atoms share the space.", "Our own script averages the atoms' charges, and gives any maximum of the density on a bond between two like atoms of a non-metal or metalloid to those atoms.", "Electrons between the atoms, as in an electride, count as an atom's unless the density has a maximum there.", "The values leave out spin–orbit coupling."], "caution": "The crystal's structure or ground state is in some doubt; see the notes after the results.", "values": {"mean_charges_e": {"Mo": 0.96, "Te": -0.24, "Se": -0.56}, "charges_of_unlike_sites_e": {"Mo1": 1.0, "Mo2": 0.91, "Se1": -0.52, "Se2": -0.54, "Se3": -0.61}, "mean_basin_volumes_Å3": {"Mo": 13.9, "Te": 30.8, "Se": 25.6}}, "structure": {"cell": {"a": 6.098, "b": 3.322, "c": 6.684, "beta": 89.74}, "sites": [["Mo", "1a", 0, 0, 0], ["Mo", "1b", 0.3684, 0.5, 0.0253], ["Te", "1a", 0.6171, 0, 0.768], ["Se", "1a", 0.2681, 0, 0.2884], ["Se", "1b", 0.1038, 0.5, 0.7382], ["Se", "1b", 0.7592, 0.5, 0.2085]], "relaxed_in": "r²SCAN+rVV10", "starting_structure": "a calculated one from the Open Quantum Materials Database"}, "ground_state": {"method": "r²SCAN+rVV10", "program": "our DFT code", "energy_above_hull_meV_per_atom": 73, "magnetic_order": "none"}, "notes_on_the_results": {"notes": ["The remaining notes are on the crystal's structure and ground state.", "Another structure of this formula, one from the Materials Project in space group P3m1, lies 52 meV per atom below the crystal.", "The ground state's bands, in r²SCAN+rVV10, touch or overlap only slightly, and that functional can close a real gap."]}, "run_times": {"this_property": ["Our DFT code, r²SCAN+rVV10 single point with Bader charges (6 atoms, 660 k-points): 32 s on 16 vCPUs (Intel Xeon)."]}}